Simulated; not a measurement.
{"formula": "Tl2MnZr2Te6", "space_group": "C2/m", "property": "refractive index and optical absorption", "method": {"name": "r²SCAN+rVV10 by independent particles, moved to HSE06's gap, without excitons, local fields, phonons or spin–orbit coupling", "program": "dft", "known_error": "In our test on PbTe, whose gap spin–orbit coupling nearly closes, this method falsely made it a solar cell of 28% efficiency."}, "notes": ["In a magnet one shift for all transitions is crude, and those within an ion's own shell, which colour many such crystals, are missing. With Tl, spin–orbit coupling could lower the edge by anything from almost nothing to about 1.2 eV, and no value from this spectrum is corrected for that. If p, d or f levels of Tl and Te form a band edge, spin–orbit coupling mixes them, which can brighten a weak or forbidden transition, though not one that parity forbids, and can shrink the spread between polarisations.", "Spin–orbit coupling, which is left out, may change the gap and this spectrum.", "HSE06 can hold up moments and open a false gap in a compound that is really a metal, as many with one d electron or a mixed valence are.", "The onsets share the error of HSE06's gap. In our tests on 44 magnetic insulators of 3d metals, HSE06 missed the measured gap, mostly an edge of absorption, by 0.7 eV on average, and was usually too wide.", "The remaining notes are on the crystal's structure and ground state.", "The ground state's band edges weren't searched for again with spin–orbit coupling, so its gap with that may be too wide. The ground state's two gaps alone don't show whether spin–orbit coupling has inverted the bands.", "Without a U, the gap in r²SCAN+rVV10 of a compound with moments on an open d shell can be several times too narrow.", "With spin–orbit coupling a gap in r²SCAN+rVV10 is usually too narrow, unless the bands are inverted, so it needn't be nearer the real one than the gap without.", "r²SCAN+rVV10 can choose the wrong magnetic order, or give one to a crystal that really has none."], "caution": "Some of these results are doubtful; see the notes after them.", "values": {"refractive_index_at_long_wavelengths": 3.73, "electronic_permittivity": 13.9, "refractive_index_at_589_nm": 3.74, "refractive_index_at_589_nm_by_polarisation": {"at 40° from a": 3.55, "at 24° from c": 3.71, "at 7° from b": 3.95}, "birefringence_at_long_wavelengths": 0.283, "birefringence_at_589_nm": 0.404, "abbe_number": null, "onset_of_direct_absorption_at_1_per_μm_eV": 1.05, "onset_above_band_gap_eV": 0.41, "onset_of_direct_absorption_at_10_per_μm_eV": 1.26, "direct_absorption_at_589_nm_per_μm": 31, "efficiency_of_an_ideal_solar_cell_0.5_μm_thick_by_direct_absorption_percent": 16.1}, "structure": {"cell": {"a": 7.149, "b": 12.369, "c": 8.45, "beta": 106.6}, "sites": [["Tl", "4g", 0, 0.1679, 0], ["Mn", "2c", 0, 0, 0.5], ["Zr", "4h", 0, 0.331, 0.5], ["Te", "4i", 0.2661, 0, 0.2947], ["Te", "8j", 0.2387, 0.1643, 0.7079]], "relaxed_in": "r²SCAN+rVV10", "starting_structure": "a calculated one from the Alexandria database"}, "ground_state": {"method": "r²SCAN+rVV10", "program": "dft", "energy_above_hull_meV_per_atom": 31, "magnetic_order": "antiferromagnetic"}, "notes_on_the_results": {"notes": ["Spin–orbit coupling takes much of r²SCAN+rVV10's gap, so this spectrum, which lacks it, may be far from the real one.", "Every transition is moved up by 0.24 eV, which makes the least direct gap 0.71 eV, as in HSE06. The band gap in HSE06 is 0.64 eV, and without phonons nothing is absorbed between the two.", "The transition across r²SCAN+rVV10's least direct gap is forbidden or nearly so: its Kane energy 2|p|²/m is under 0.01 eV. The first transition at that point whose mean Kane energy is 1 eV or more lies 0.95 eV higher.", "Direct absorption that is under 1 per μm, but can still matter in a thick piece, begins at the least direct gap of 0.71 eV.", "Some polarisation reaches 1 per μm at 1.00 eV, and at 1.09 eV all of them do, a spread of 0.08 eV. The first polarisation lies at 12° from a and the last at 7° from c, 74° apart.", "Up to 8 eV, the mean ε₂, smoothed by 0.1 eV, has peaks of 14 at 1.5 eV, 12 at 2.3 eV and 14 at 4.4 eV.", "Light of 589 nm lies above the direct gap, so the index there is the real part of a complex one, which we haven't tested and which can change fast with the wavelength. The mean index doesn't rise from 656 nm to 486, where it is 3.57 and 3.10, so it has no Abbe number.", "Sunlight (AM1.5G) offers 61.1 mA/cm² above the band gap of 0.64 eV, of which a film 500 nm thick on a mirror, with no reflection at its front, absorbs 48.2 by direct transitions. With only the radiative loss of a perfect absorber with that gap, a film's efficiency would be 16.1%."]}, "run_times": {"this_property": ["HSE06 single point with band energies, 2 runs (22 atoms, 12 k-points, bands at 10 k-points, spin-polarised): 1.9 to 2.6 min each on 32 vCPUs (Intel Xeon).", "PBEsol+U single point, 2 runs (22 atoms, 4 k-points, spin-polarised): 17 to 18 s each on 4 vCPUs (Intel Xeon).", "PBEsol+U search for the lowest filling of the orbitals (22 atoms, 4 k-points, spin-polarised, light settings): 21 s on 4 vCPUs (Intel Xeon).", "r²SCAN+rVV10 single point with independent-particle optics (22 atoms, 64 k-points, 32-point k-mesh for the optics, 314 bands, k·p interpolation between the k-points, spin-polarised): 93 s on 16 vCPUs (AMD EPYC).", "r²SCAN+rVV10 single point with independent-particle optics (22 atoms, 64 k-points, 1 k-point for the optics, 59 empty bands, spin-polarised): 47 s on 16 vCPUs (AMD EPYC).", "Together these used 3.1 vCPU-hours."]}}